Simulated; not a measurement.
{"formula": "BaSrNiF6", "space_group": "P-31c", "property": "electric field gradients and quadrupole couplings", "method": {"name": "r²SCAN+U (U = 2.4 eV on Ni)", "program": "our DFT code", "known_error": "In our tests on 74 crystals, none a known magnet or with a U, 83 quadrupole couplings lay typically 10% from the measured ones, but small ones can be far off, and in four salts with nearly degenerate d orbitals Fe's Mössbauer splittings were mostly 1.6 to 3 times too large."}, "notes": ["The gradients are for atoms at rest. Vzz is the tensor's principal value of largest size. A coupling is the size of eQVzz/h, for the isotope's tabulated quadrupole moment Q (Stone, IAEA, INDC(NDS)-0833, 2021).", "The gradient at Ni is less sure than the known error says. In our repeats of gradients over 0.3 × 10²¹ V/m² that passed our other checks, our DFT code's and VASP's sizes differed by over a quarter at 17 of 48 sites of Ni and 12 of 44 of Ir, against 4% of all others.", "The gradients are those of the magnetic state, whose order, uneven filling of the orbitals or slight distortion can give a site a gradient or an asymmetry that the structure's symmetry forbids. Where it makes a site's atoms differ, the largest is given. An NQR line leaves out the hyperfine field of that order, which would split it.", "The remaining notes are on the crystal's structure and ground state.", "In our tests on five chlorides and bromides, the gap in r²SCAN with a U was up to 1.5 eV too narrow. We have tested no fluoride, whose gap may be several eV too narrow.", "r²SCAN+U can choose the wrong magnetic order, or give one to a crystal that really has none."], "caution": "The crystal's structure or ground state is in some doubt; see the notes after the results.", "values": {"sites": {"Ba": {"Vzz_1e21_V_per_m2": -1.24, "asymmetry": 0.0, "Vzz_axis": "along c", "isotope": "137Ba", "quadrupole_coupling_size_MHz": 7.07, "highest_NQR_line_MHz": 3.53}, "Sr": {"Vzz_1e21_V_per_m2": 7.4, "asymmetry": 0.0, "isotope": "87Sr", "quadrupole_coupling_size_MHz": 54.6, "highest_NQR_line_MHz": 9.1}, "Ni": {"Vzz_1e21_V_per_m2": 0.034, "asymmetry": 0.0, "isotope": "61Ni", "quadrupole_coupling_size_MHz": 0.133, "highest_NQR_line_MHz": 0.066}, "F": {"Vzz_1e21_V_per_m2": 5.44, "asymmetry": 0.23}}}, "structure": {"cell": {"a": 5.859, "c": 10.74}, "sites": [["Ba", "2b", 0, 0, 0], ["Sr", "2c", "1/3", "2/3", 0.25], ["Ni", "2d", "2/3", "1/3", 0.25], ["F", "12i", 0.0487, 0.3826, 0.643]], "relaxed_in": "r²SCAN+U (U = 2.4 eV on Ni)", "starting_structure": "a calculated one from the Alexandria database"}, "ground_state": {"method": "r²SCAN+U", "program": "our DFT code", "energy_above_hull_meV_per_atom": 110, "magnetic_order": "ferromagnetic", "kind_of_order_is_decided_in_this_method": false}, "notes_on_the_results": {"notes": ["The remaining notes are on the crystal's structure and ground state.", "The magnetic order is undecided, since the lowest states are too close to rank with confidence."]}, "run_times": {"this_property": ["Our DFT code, r²SCAN+U single point with electric field gradients (18 atoms, 150 k-points, spin-polarised): 22 s on 16 vCPUs (AMD EPYC)."]}}